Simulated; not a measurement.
{"formula": "Mn3ZnC", "space_group": "Pm-3m", "property": "vacancy", "of": {"defect": "Zn vacancy", "charge": 0}, "method": {"name": "r²SCAN supercell, relaxed in a fixed cell", "program": "dft", "known_error": "In 25 pure metals the vacancy's energy was 0.3 eV from the measured one on average and up to 1.1 eV off; no alloy or metallic compound was checked, and of magnetic compounds only two oxides, whose O vacancies were 0.3 and 0.9 eV too high."}, "notes": ["It is in a ferromagnetic supercell of 60 atoms that repeats every 9.7 Å.", "In the compound the chemical potential of Zn is at most its element's, and wherever it is lower, the vacancy costs less by as much.", "The remaining notes are on the crystal's structure and ground state.", "A non-collinear magnetic order, of which none was calculated, may be lower.", "r²SCAN can give a metal moments that are too large, or that the real one lacks, and can choose the wrong order.", "r²SCAN's large moments on Mn made several metals' volumes over 5% too large in our tests."], "caution": "The crystal's structure or ground state is in some doubt; see the notes after the results.", "structure": {"cell": {"a": 3.97}, "sites": [["Mn", "3c", 0, 0.5, 0.5], ["Zn", "1a", 0, 0, 0], ["C", "1b", 0.5, 0.5, 0.5]], "relaxed_in": "r²SCAN", "starting_structure": "a calculated one from the Materials Project"}, "values": {"formation_energy_with_its_atom_put_in_its_element_eV": 2.75, "the_same_with_no_atom_moved_eV": 2.87, "element_as": "hcp Zn (space group P6_3/mmc)", "change_of_net_moment_muB": 0.8}, "ground_state": {"method": "r²SCAN", "program": "dft", "energy_above_hull_meV_per_atom": 0, "magnetic_order": "ferromagnetic", "kind_of_order_is_decided_in_this_method": false}, "notes_on_the_results": {"notes": ["Relaxing moves the nearest atoms: 12 Mn by 0.05 Å outwards on average.", "A learned potential (PET-OMat) gave DFT its first guess, and found no other low minimum by pushing the atoms around this vacancy.", "The remaining notes are on the crystal's structure and ground state.", "The magnetic order is undecided, since the lowest states are too close to rank with confidence."]}, "run_times": {"this_property": ["The learned potential PET-OMat, relaxations of a supercell with a vacancy (59 atoms, 1 defect position): 50 s on 16 vCPUs (AMD EPYC).", "r²SCAN relaxation in a fixed cell, 2 runs (3×3×3 k-mesh, spin-polarised): 55 s (60 atoms, 4 steps) and 2.4 min (59 atoms, 8 steps) on 16 vCPUs (AMD EPYC).", "r²SCAN single point, 2 runs (5 atoms, spin-polarised): 11 s (324 k-points) and 49 s (2,304 k-points) on 4 vCPUs (AMD EPYC).", "r²SCAN single point, 2 runs (59 atoms, spin-polarised): 62 s (3×3×3 k-mesh) and 3.7 min (192 k-points) on 16 vCPUs (AMD EPYC).", "Together these used 2.4 vCPU-hours.", "Its runs, timed or not, include those on the perfect crystal, but not any shared ones behind its element's energy."]}}